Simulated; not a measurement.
{"formula": "Cs2KRhF6", "space_group": "Fm-3m", "property": "refractive index and optical absorption", "method": {"name": "r²SCAN by independent particles, moved to HSE06's gap, without excitons, local fields, phonons or spin–orbit coupling", "program": "dft", "known_error": "In our tests on 54 crystals with direct gaps over 1.2 eV, it missed the refractive index measured below the gap by 3% on average, while Abbe numbers were about a quarter too high, and absorption near the edge was often only half the measured."}, "notes": ["If this gap lies between the filled and the empty d levels of Rh, excitations within that shell can absorb light far below it.", "The onsets share the error of HSE06's gap. In our tests on 13 compounds of Ru, Rh or Os without moments, to which it gave under 2.3 eV, HSE06's gap was always wider than the measured one, by 0.35 eV on average.", "The remaining notes are on the crystal's structure and ground state.", "In our tests on compounds of Rh, Ir, Pd, Pt or Au with oxygen or a halogen, the gap in r²SCAN was typically 30 to 50% narrower than HSE06's, which may itself be too wide."], "caution": "Some of these results are doubtful; see the notes after them.", "values": {"refractive_index_at_long_wavelengths": 1.56, "electronic_permittivity": 2.43, "refractive_index_at_589_nm": 1.57, "abbe_number": 69, "onset_of_direct_absorption_at_1_per_μm_eV": 7.82, "onset_above_band_gap_eV": 3.18, "onset_of_direct_absorption_at_10_per_μm_eV": 8.0, "direct_absorption_at_589_nm_per_μm": 0, "efficiency_of_an_ideal_solar_cell_0.5_μm_thick_by_direct_absorption_percent": 0.0}, "structure": {"cell": {"a": 9.062}, "sites": [["Cs", "8c", 0.25, 0.25, 0.25], ["K", "4a", 0, 0, 0], ["Rh", "4b", 0.5, 0.5, 0.5], ["F", "24e", 0.2804, 0, 0]], "relaxed_in": "r²SCAN", "starting_structure": "a calculated one from the Materials Project"}, "ground_state": {"method": "r²SCAN", "program": "dft", "energy_above_hull_meV_per_atom": 0, "magnetic_order": "none"}, "notes_on_the_results": {"notes": ["Every transition is moved up by 1.89 eV, which makes the least direct gap 4.64 eV, as in HSE06. That is also its band gap.", "The transition across r²SCAN's least direct gap, at X, is forbidden or nearly so: its Kane energy 2|p|²/m is under 0.01 eV. No transition at that point up to 3.0 eV higher has a mean Kane energy of 1 eV.", "Direct absorption that is under 1 per μm, but can still matter in a thick piece, begins at the least direct gap of 4.64 eV.", "Up to 12 eV, the mean ε₂, smoothed, has peaks of 3.2 at 8.2 eV and 7.6 at 9.1 eV.", "Spin–orbit coupling, which is left out, narrows the least direct gap by 0.11 eV, and may move the onsets by as much."]}, "run_times": {"this_property": ["HSE06 single point (10 atoms, 4×4×4 k-mesh): 7 s on 16 vCPUs (AMD EPYC).", "r²SCAN single point with independent-particle optics, 2 runs (10 atoms, 5×5×5 k-mesh): 6 s (1 k-point for the optics, 24 empty bands) and 75 s (42 empty bands) on 4 vCPUs (AMD EPYC).", "Together these used 7.3 vCPU-minutes."]}}